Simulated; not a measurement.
{"formula": "CoIn6Bi2", "space_group": "P-62m", "property": "orbital make-up of the electronic states", "method": {"name": "r²SCAN+rVV10, with Löwdin's projections of the states", "program": "our DFT code", "known_error": "In our tests on 61 crystals, our DFT code and VASP agreed within 0.05 eV on a centre and 1 point on a share nine times in ten, but another choice of orbitals often changes a share by 10 to 60% of itself, and typically moves a centre by 0.1 eV, or by 0.3 for an early metal's d and 0.7 for a metal's p."}, "notes": ["Our DFT code projects the states on free atoms' orbitals, made orthogonal by Löwdin's method, and our own script averages over energy, so counts and shares are approximate.", "A shell's centre is the mean energy of the middle 80% of its filled states, over all its element's atoms, and its marks are the means around their 10% and 90% points. Its count includes its share of the bonds, so a formally empty shell has one too.", "Energies are from the Fermi level, and states are counted down to −12 eV, or −17 for In 5s, In 5p, Bi 6s and Bi 6p. A shell may have gaps between its marks, so its centre is a mean and needn't be a level. Weight in a distant band can pull a mark far out, and the centre too.", "Densities of states are of both spins, and are converged to about 5%, except beside narrow peaks and in dips. Those at the Fermi level are averaged over about 0.1 eV, so beside a steep edge they take in its tail.", "The rest of the states lies in shells that aren't named, such as most elements' outer s, or in no orbital, as between the atoms. Most metals' empty p shells aren't projected on, so their neighbours' counts and shares take in part of that weight.", "These states are calculated without spin–orbit coupling, which would split Bi 6p and In 5p.", "The remaining notes are on the crystal's structure and ground state.", "r²SCAN puts the magnetic metals Cr, Fe and Co too low in energy beside many of their compounds, so one that has been made can seem unstable, most of all where that element is among its competing phases.", "r²SCAN+rVV10 can give a metal moments that are too large, or that the real one lacks, and can choose the wrong order."], "caution": "The crystal's structure or ground state is in some doubt; see the notes after the results.", "structure": {"cell": {"a": 7.901, "c": 4.171}, "sites": [["Co", "1a", 0, 0, 0], ["In", "3f", 0.3458, 0, 0], ["In", "3g", 0.7732, 0, 0.5], ["Bi", "2d", "1/3", "2/3", 0.5]], "relaxed_in": "r²SCAN+rVV10", "starting_structure": "a calculated one from the Alexandria database"}, "values": {"filled_shells": {"Co 3d": {"electrons_per_atom": 8.0, "centre_eV": -1.43, "lower_mark_eV": -2.7, "upper_mark_eV": -0.5}, "In 5s": {"electrons_per_atom": 1.3, "centre_eV": -4.95, "lower_mark_eV": -8.6, "upper_mark_eV": -1.1}, "In 5p": {"electrons_per_atom": 1.8, "centre_eV": null, "lower_mark_eV": null, "upper_mark_eV": -0.7}, "Bi 6s": {"electrons_per_atom": 1.7, "centre_eV": -10.75, "lower_mark_eV": -12.0, "upper_mark_eV": -4.4}, "Bi 6p": {"electrons_per_atom": 3.1, "centre_eV": -2.94, "lower_mark_eV": -6.4, "upper_mark_eV": -0.7}}, "states_at_the_fermi_level_per_eV_per_atom": 0.51, "mean_states_per_eV_per_atom_in_ranges_from_the_fermi_level": {"−1.5 to 0 eV": 0.72, "−0.3 to 0 eV": 0.54, "0 to 0.3 eV": 0.5, "0 to 1.5 eV": 0.48}, "shares_at_the_fermi_level_percent": {"In 5p": 35, "Co 3d": 25, "Bi 6p": 18, "In 5s": 16, "Bi 6s": 3, "the rest": 3}, "states_at_the_fermi_level_per_eV_per_atom_of_its_element": {"Co 3d": 1.16, "In 5s": 0.13, "In 5p": 0.27, "Bi 6s": 0.066, "Bi 6p": 0.42}}, "ground_state": {"method": "r²SCAN+rVV10", "program": "our DFT code", "energy_above_hull_meV_per_atom": 100, "magnetic_order": "antiferromagnetic", "kind_of_order_is_decided_in_this_method": false}, "notes_on_the_results": {"notes": ["Part of In 5p lies far down, among the s bands, which pull its lower mark down to −9.7 eV, and can pull its centre too, which comes out at −3.70 eV, so neither is given as a value.", "Within 1.5 eV of the Fermi level the density of states, per eV and atom and averaged over about 0.1 eV, is highest (0.90) at the lower end of that range. Within 1.5 eV of the Fermi level it is lowest (0.44) at +1.25 eV.", "The remaining notes are on the crystal's structure and ground state.", "The magnetic order is undecided, since the lowest states are too close to rank with confidence.", "A non-collinear magnetic order, of which none was calculated, is likely to be lower.", "In its magnetic order, a distortion strains the crystal by up to 1.2% and shifts atoms by up to 0.05 Å, which is averaged out in the structure that is given."]}, "run_times": {"this_property": ["Our DFT code, r²SCAN+rVV10 single point with density of states (18 atoms, 135 k-points, 720-point k-mesh for the density of states, spin-polarised): 8.3 min on 16 vCPUs (Intel Xeon)."]}}